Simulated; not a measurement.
{"formula": "Ca2RhSn8", "space_group": "P4/mmm", "property": "orbital make-up of the electronic states", "method": {"name": "r²SCAN, with Löwdin's projections of the states", "program": "our DFT code", "known_error": "In our tests on 61 crystals, our DFT code and VASP agreed within 0.05 eV on a centre and 1 point on a share nine times in ten, but another choice of orbitals often changes a share by 10 to 60% of itself, and typically moves a centre by 0.1 eV, or by 0.3 for an early metal's d and 0.7 for a metal's p."}, "notes": ["Our DFT code projects the states on free atoms' orbitals, made orthogonal by Löwdin's method, and our own script averages over energy, so counts and shares are approximate.", "A shell's centre is the mean energy of the middle 80% of its filled states, over all its element's atoms, and its marks are the means around their 10% and 90% points. Its count includes its share of the bonds, so a formally empty shell has one too.", "Energies are from the Fermi level, and states are counted down to −12 eV, or −17 for Sn 5s and Sn 5p. A shell may have gaps between its marks, so its centre is a mean and needn't be a level. Weight in a distant band can pull a mark far out, and the centre too.", "Densities of states are of both spins, and are converged to about 5%, except beside narrow peaks and in dips. Those at the Fermi level are averaged over about 0.1 eV, so beside a steep edge they take in its tail.", "The rest of the states lies in shells that aren't named, such as most elements' outer s, or in no orbital, as between the atoms. Most metals' empty p shells aren't projected on, so their neighbours' counts and shares take in part of that weight.", "The empty d shell of Ca is projected on for the shares, and not for the counts.", "The d shell of Ca is wide enough to take in part of the neighbours' states, so its weight at the Fermi level can be too high.", "These states are calculated without spin–orbit coupling, which would split Sn 5p.", "The remaining notes are on the crystal's structure and ground state.", "r²SCAN puts grey tin, the reference for Sn, about 0.1 eV per atom too far below white tin, the metal (against the real difference in Mehl et al., arXiv:2010.07168). So a metal's formation energy can be about 0.1 eV too high for each Sn atom, as our fit to measured intermetallics also finds, with a wide scatter. That changes its energy above the hull only where elemental Sn is a competing phase."], "structure": {"cell": {"a": 4.697, "c": 12.523}, "sites": [["Ca", "2g", 0, 0, 0.3063], ["Rh", "1a", 0, 0, 0], ["Sn", "2e", 0, 0.5, 0.5], ["Sn", "2h", 0.5, 0.5, 0.3044], ["Sn", "4i", 0, 0.5, 0.1205]], "relaxed_in": "r²SCAN", "starting_structure": "a calculated one from the Alexandria database"}, "values": {"filled_shells": {"Rh 4d": {"electrons_per_atom": 8.5, "centre_eV": -2.86, "lower_mark_eV": -4.8, "upper_mark_eV": -1.3}, "Sn 5s": {"electrons_per_atom": 1.6, "centre_eV": -7.07, "lower_mark_eV": -9.9, "upper_mark_eV": -2.0}, "Sn 5p": {"electrons_per_atom": 2.7, "centre_eV": -3.17, "lower_mark_eV": -7.8, "upper_mark_eV": -0.7}}, "states_at_the_fermi_level_per_eV_per_atom": 0.25, "mean_states_per_eV_per_atom_in_ranges_from_the_fermi_level": {"−1.5 to 0 eV": 0.45, "−0.3 to 0 eV": 0.34, "0 to 0.3 eV": 0.33, "0 to 1.5 eV": 0.43}, "shares_at_the_fermi_level_percent": {"Sn 5p": 61, "Sn 5s": 14, "Ca 3d": 12, "Rh 4d": 9, "the rest": 4}, "states_at_the_fermi_level_per_eV_per_atom_of_its_element": {"Ca 3d": 0.17, "Rh 4d": 0.24, "Sn 5s": 0.048, "Sn 5p": 0.21}}, "ground_state": {"method": "r²SCAN", "program": "our DFT code", "energy_above_hull_meV_per_atom": 68, "magnetic_order": "none"}, "notes_on_the_results": {"notes": ["Within 1.5 eV of the Fermi level the density of states, per eV and atom and averaged over about 0.1 eV, is highest (0.59) at +0.85 eV. Within 1.5 eV of the Fermi level it is lowest (0.24) at −0.05 eV."]}, "run_times": {"this_property": ["Our DFT code, r²SCAN single point with density of states, 2 runs (11 atoms, 192 k-points, 1,176-point k-mesh for the density of states): 23 to 26 s each on 16 vCPUs (AMD EPYC).", "Of these, the runs added for the analysis of the shells (methods run: r²SCAN) used 6.1 vCPU-minutes.", "Of these, the runs added for the analysis of the Fermi level (methods run: r²SCAN) used 6.9 vCPU-minutes.", "A calculation may also rest on runs that weren't added for it."]}}